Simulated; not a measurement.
{"formula": "Ge", "space_group": "P6_3/mmc", "property": "point defect", "of": {"defect": "B on Ge's site", "site": ["Ge", "4e", 0, 0, 0.0932]}, "method": {"name": "HSE06 supercell at one k-point, with the atoms held where r²SCAN left them after a search in PBEsol, and corrected for its size", "program": "VASP 6.6.1, with our DFT code for the band gap and the permittivities, and pydefect 0.10.1 for the correction", "known_error": "Only two deep acceptors' levels were checked, which were 0.06 and 0.13 eV deeper than measured."}, "notes": ["Charges from +1 to −1 were calculated, in a supercell of 56 atoms whose images lie 10.6 Å apart. There, at one mean-value k-point, away from Γ, VASP relaxed eight defect structures with PBEsol, and then, with r²SCAN, the best at each charge that the defect held. A relaxation stops, often at its first step in the second functional, once it is predicted to gain under 4 meV more in the first or 8 meV in the second, and that gain is counted. One that runs out of steps may have up to 50 meV left. The size correction (after Kumagai and Oba) uses a static permittivity of 14.6 to 15.7 by axis, from our DFT code's perturbation theory with r²SCAN. That functional gives this crystal a direct gap of only 0.27 eV, so the permittivity is a rough one, from a coarse k-mesh that avoids the points of high symmetry. Of two sites it is on the one that is lowest at a charge of −1, by 0.04 eV in PBEsol. Its other charges were started only there, and on another site its levels may differ.", "Only the nearest neighbours are listed, so longer bonds may be left out.", "A shallow level's depth isn't the hybrid's own, since the model takes its mass and permittivity from the study in r²SCAN."], "caution": "Some of these results are doubtful; see the notes after them.", "values": {"host_band_gap_eV": 0.57, "stable_charges": [0, -1], "transition_levels": [{"charges": "0/-1", "above_valence_band_eV": 0.02, "below_conduction_band_eV": 0.55, "kind": "shallow acceptor"}]}, "measured": ["Measured on Ge (Fd-3m): defect level above the valence band 0.01 eV (for B, acceptor, substitutional).", "Measured on Ge (Fd-3m): defect level above the valence band 0.0104 eV (for B, acceptor, Ge site).", "Measured on Ge (diamond, Fd-3m): defect level above the valence band 0.01 eV (for B, acceptor).", "Measured on Ge (Fd-3m): defect level above the valence band 0.01 eV (for B, acceptor ionization energy).", "Measured on Ge (diamond, Fd-3m): defect level above the valence band 0.0104 eV (for B, acceptor).", "Measured on Ge (Fd-3m): defect level above the valence band 10.82 meV, or 0.01082 eV (for B, acceptor, ionization energy)."], "structure": {"cell": {"a": 4.004, "c": 13.144}, "sites": [["Ge", "4e", 0, 0, 0.0932], ["Ge", "4f", "1/3", "2/3", 0.1559]], "relaxed_in": "r²SCAN", "starting_structure": "a calculated one from the Materials Project"}, "ground_state": {"method": "r²SCAN", "program": "our DFT code", "energy_above_hull_meV_per_atom": 8, "magnetic_order": "none"}, "notes_on_the_results": {"notes": ["VASP then ran HSE06 on two of the defect's structures and on the perfect cell, with the atoms held. Those are the states that were stable in r²SCAN or might become so, and the hybrid hasn't tested any other charge. The valence-band top is the perfect cell's highest level, moved by r²SCAN's step from its k-point to the true top, and the gap of 0.6 eV is HSE06's by our DFT code.", "As the Fermi level rises through the gap, the defect's charge goes from 0 to −1. (0/−1) is shallow: no deeper state of its hole was found, and a hydrogen-like model with a calculated band mass of 0.36 free-electron masses binds it by roughly 0.022 eV. No positive state was found to be stable in the gap.", "Counting from the valence-band top, the study from r²SCAN's energies, in the same gap, has (0/−1) shallow, about 0.022 eV from the valence-band top by a hydrogen-like model.", "At a charge of −1, it has 4 Ge at 2.12 to 2.16 Å, where Ge had 4 Ge at 2.45 Å.", "In HSE06 some of the charge is in a band at a charge of 0, so that state is left out.", "These further numbers aren't settled. A state at a charge of 0 isn't counted, since some of the charge is in a band. If it is counted, then by HSE06's own states, at 0 and −1, (0/−1) lies 0.19 eV inside the valence band. The energy of so spread a hole depends on the cell. At its one k-point, the perfect crystal's highest filled level lies 0.47 eV below the valence-band top, and the hole gains up to 0.10 eV by exchange with itself.", "The remaining notes are on the crystal's structure and ground state.", "Another structure of this formula, a measured one (COD 9011999) in space group Fd-3m, lies 7 meV per atom below the crystal.", "In r²SCAN, a gap as narrow as this crystal's is often half the real one, or less."]}, "run_times": {"this_property": ["Our DFT code, r²SCAN single point (8 atoms, 72 k-points): 5 s on 4 vCPUs (AMD EPYC).", "Our DFT code, HSE06 single point with band energies, 2 runs (8 atoms, 98 k-points): 35 s (bands at 1 k-point) and 49 s (bands at 3 k-points) on 16 vCPUs (AMD EPYC).", "Our DFT code, r²SCAN single point with band energies (8 atoms, 147 k-points, bands at 4 k-points): 6 s on 4 vCPUs (AMD EPYC).", "Our DFT code, r²SCAN DFPT permittivity and Born charges with their ground state (8 atoms, 72 k-points): 4.7 min on 4 vCPUs (AMD EPYC).", "Our DFT code, r²SCAN DFPT Γ-point phonons with their ground state (8 atoms, 72 k-points): 3.4 min on 16 vCPUs (AMD EPYC).", "pydefect, finite-size charge corrections, 8 runs: 2 to 3 s each on 4 vCPUs, summing to 21 s.", "Its runs, timed or not, include those on the perfect crystal, and the semilocal search for the defect's structures."]}}